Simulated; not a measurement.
{"formula": "Hf2Rh", "space_group": "I4/mmm", "property": "orbital make-up of the electronic states", "method": {"name": "r²SCAN, with Löwdin's projections of the states", "program": "our DFT code", "known_error": "In our tests on 61 crystals, our DFT code and VASP agreed within 0.05 eV on a centre and 1 point on a share nine times in ten, but another choice of orbitals often changes a share by 10 to 60% of itself, and typically moves a centre by 0.1 eV, or by 0.3 for an early metal's d and 0.7 for a metal's p."}, "notes": ["Our DFT code projects the states on free atoms' orbitals, made orthogonal by Löwdin's method, and our own script averages over energy, so counts and shares are approximate.", "A shell's centre is the mean energy of the middle 80% of its filled states, over all its element's atoms, and its marks are the means around their 10% and 90% points. Its count includes its share of the bonds, so a formally empty shell has one too.", "Energies are from the Fermi level, and states are counted down to −12 eV, or −17 for Hf 5d. A shell may have gaps between its marks, so its centre is a mean and needn't be a level. Weight in a distant band can pull a mark far out, and the centre too.", "Densities of states are of both spins, and are converged to about 5%, except beside narrow peaks and in dips. Those at the Fermi level are averaged over about 0.1 eV, so beside a steep edge they take in its tail.", "The rest of the states lies in shells that aren't named, such as most elements' outer s, or in no orbital, as between the atoms. Most metals' empty p shells aren't projected on, so their neighbours' counts and shares take in part of that weight.", "These states are calculated without spin–orbit coupling, which would split Hf 5d."], "values": {"filled_shells": {"Hf 5d": {"electrons_per_atom": 3.0, "centre_eV": -1.98, "lower_mark_eV": -4.3, "upper_mark_eV": -0.4}, "Rh 4d": {"electrons_per_atom": 8.3, "centre_eV": -3.17, "lower_mark_eV": -4.4, "upper_mark_eV": -1.5}}, "states_at_the_fermi_level_per_eV_per_atom": 0.68, "mean_states_per_eV_per_atom_in_ranges_from_the_fermi_level": {"−1.5 to 0 eV": 0.91, "−0.3 to 0 eV": 0.67, "0 to 0.3 eV": 0.67, "0 to 1.5 eV": 0.63}, "shares_at_the_fermi_level_percent": {"Hf 5d": 54, "Rh 4d": 30, "the rest": 16}, "states_at_the_fermi_level_per_eV_per_atom_of_its_element": {"Hf 5d": 0.55, "Rh 4d": 0.62}}, "structure": {"cell": {"a": 3.246, "c": 10.58}, "sites": [["Hf", "4e", 0, 0, 0.3445], ["Rh", "2a", 0, 0, 0]], "relaxed_in": "r²SCAN", "starting_structure": "a calculated one from the Alexandria database"}, "ground_state": {"method": "r²SCAN", "program": "our DFT code", "energy_above_hull_meV_per_atom": 0, "magnetic_order": "none"}, "notes_on_the_results": {"notes": ["Within 1.5 eV of the Fermi level the density of states, per eV and atom and averaged over about 0.1 eV, is highest (2.09) at −0.70 eV. It stays above half of that from −0.83 to −0.43 eV. Within 1.5 eV of the Fermi level it is lowest (0.46) at the lower end of that range."]}, "run_times": {"this_property": ["Our DFT code, r²SCAN single point with density of states (3 atoms, 11×11×11 k-mesh, 21×21×21 k-mesh for the density of states): 30 s on 4 vCPUs (AMD EPYC)."]}}